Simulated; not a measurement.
{"formula": "YAlGe", "space_group": "Cmcm", "property": "surface energy and work function", "of": {"face": "(0 1 0)", "termination": "Y, with Ge at 0.89 Å beneath it as cut"}, "method": {"name": "r²SCAN on a slab", "program": "dft", "known_error": "In our r²SCAN tests, work functions were 0.2 eV too low on average and up to 0.7 (37 faces of 16 crystals), and five elements' mean surface energies within 21% of measurement; compounds' are untested."}, "notes": ["The surface stress is rough: in our test on one face of a metal, it went from 0.8 to 1.9 N/m with the mesh and the thickness.", "The cut breaks 17.2 Y–Ge (2.95 Å) bonds per nm², for the two new faces together.", "The slab is bare and stoichiometric. A learned potential (PET-OMat) chose its cut and starting positions, from which r²SCAN relaxed it. A reconstruction may have been missed, and no other thickness was tried."], "caution": "The crystal's structure or ground state is in some doubt; see the notes after the results.", "values": {"surface_energy_J_per_m2": 1.36, "work_function_eV": 2.49, "tensile_surface_stress_averaged_over_directions_N_per_m": 0.8, "outer_atoms_move_out_from_slab_middle_A": {"Y": -0.24}}, "structure": {"cell": {"a": 4.032, "b": 10.476, "c": 5.758}, "sites": [["Y", "4c", 0, 0.3101, 0.25], ["Al", "4a", 0, 0, 0], ["Ge", "4c", 0, 0.6049, 0.25]], "relaxed_in": "r²SCAN", "starting_structure": "a measured one from the Crystallography Open Database", "slab": {"atoms": 18, "thickness_A": 15.7, "surface_cell": {"a": 4.03, "b": 5.76, "gamma": 90.0}}}, "ground_state": {"method": "r²SCAN", "program": "dft", "energy_above_hull_meV_per_atom": 0, "magnetic_order": "none"}, "notes_on_the_results": {"notes": ["Another cut of this face gives 1.33 J/m².", "The remaining notes are on the crystal's structure and ground state.", "Learned potentials relaxed some other structures of this formula and put them higher, and DFT didn't calculate them, so one may still be lower."]}, "run_times": {"this_property": ["The learned potential PET-OMat, first guess at the structure, which DFT may not use (6 atoms): 10 s on 4 vCPUs (AMD EPYC).", "The learned potential PET-OMat, screening and relaxations of candidate slabs, 3 runs (at most 112 atoms): from 27 s (1 face) to 2.1 min (12 faces) on 16 vCPUs (AMD EPYC), summing to 3.0 min.", "r²SCAN relaxation in a fixed cell, 5 runs (cell with vacuum): from 16 s (18 atoms, 63 k-points, 4 steps) to 57 s (36 atoms, 36 k-points, 5 steps) on 16 vCPUs (AMD EPYC), summing to 3.0 min.", "r²SCAN single point, 10 runs: from 10 s (6 atoms, 2,352 k-points) to 53 s (36 atoms, 84 k-points, cell with vacuum) on 16 vCPUs (AMD EPYC), summing to 4.2 min.", "Together these used 2.7 vCPU-hours.", "These runs were for 5 cuts of its faces together."]}}